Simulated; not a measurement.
{"formula": "MnFe2", "space_group": "C2/m", "property": "magnetic ground state among collinear orders", "method": {"name": "r²SCAN", "program": "dft", "known_error": "On metals of V to Ni other than oxides and halides in our tests, it told rightly whether a magnet has a net moment or is an antiferromagnet in 82 of 96, made strong magnets' net moments 14% too large on average, and gave moments to 13 of 22 that have no magnetic order. Its competing phases and elements may have used one too. Put on one zero, their energies agreed within 0.13 meV per atom in nine of ten, but about one magnetic run in fifty ended in another state."}, "notes": ["The moments are spins alone, and a site's is that within a sphere whose radius is about 0.4 of its atom's shortest bond.", "A label such as Fe3 counts that element's sites, in the structure's order.", "r²SCAN puts the magnetic metals Cr, Fe and Co too low in energy beside many of their compounds, so one that has been made can seem unstable, most of all where that element is among its competing phases.", "r²SCAN can give a metal moments that are too large, or that the real one lacks, and can choose the wrong order.", "r²SCAN's large moments on Mn made several metals' volumes over 5% too large in our tests."], "caution": "Some of these results are doubtful; see the notes after them.", "values": {"magnetic_order": "antiferromagnetic", "kind_of_order_is_decided_in_this_method": true, "net_moment_μB_per_formula_unit": 0.0, "site_moments_μB": {"Mn": [3.26, -3.26], "Fe3": [2.81, -2.81], "Fe2": [2.67, -2.67], "Fe1": [2.66, -2.66]}, "list_of_orders": [{"order": "the ground state's order (spins opposed in none of the Fe2–Fe3 pairs at 2.46 Å, none of the Fe1–Fe3 pairs at 2.48 Å, all of the Mn–Mn pairs at 2.50 Å and none of the Fe2–Mn pairs at 2.53 Å)", "energy_meV_per_magnetic_atom": -70}, {"order": "spins opposed in half of the Fe2–Fe3 pairs at 2.46 Å, none of the Fe1–Fe3 pairs at 2.48 Å, all of the Mn–Mn pairs at 2.50 Å and half of the Fe2–Mn pairs at 2.53 Å", "energy_meV_per_magnetic_atom": -7.7}, {"order": "parallel spins", "energy_meV_per_magnetic_atom": 0}, {"order": "Fe opposed to Mn (spins opposed in none of the Fe2–Fe3 pairs at 2.46 Å, none of the Fe1–Fe3 pairs at 2.48 Å, none of the Mn–Mn pairs at 2.50 Å and all of the Fe2–Mn pairs at 2.53 Å)", "energy_meV_per_magnetic_atom": 30}, {"order": "spins opposed in all of the Fe2–Fe3 pairs at 2.46 Å, none of the Fe1–Fe3 pairs at 2.48 Å, none of the Mn–Mn pairs at 2.50 Å and all of the Fe2–Mn pairs at 2.53 Å", "energy_meV_per_magnetic_atom": 110}]}, "structure": {"cell": {"a": 9.066, "b": 2.895, "c": 5.962, "beta": 109.28}, "sites": [["Mn", "4i", 0.3284, 0, 0.168], ["Fe", "2a", 0, 0, 0], ["Fe", "2c", 0, 0, 0.5], ["Fe", "4i", 0.3443, 0, 0.6688]], "relaxed_in": "r²SCAN", "starting_structure": "a calculated one from the Alexandria database"}, "ground_state": {"method": "r²SCAN", "program": "dft", "energy_above_hull_meV_per_atom": 98}, "notes_on_the_results": {"notes": ["By their coarse meshes of k-points, the list's energies can be several meV off.", "The crystal's relaxation moved far from the starting structure.", "The crystal's relaxation began in space group Cm with 6 atoms in the primitive cell, and ended within 0.03 Å of the higher symmetry of space group C2/m.", "Spins are parallel out to 2.48 Å, and opposed in all of the Mn–Mn pairs at 2.50 Å and in none of the Fe2–Mn pairs at 2.53 Å. The spins form (100) layers 1.5 Å apart, three up and three down.", "This is the lowest state found from 63 collinear starts. The list's distances and energies, per Mn or Fe atom, are from rougher runs with fewer k-points, on one structure close to the final one. With the two compared states relaxed and with the full k-points, this state lies 74 meV per Mn or Fe atom below parallel spins. The list leaves out further states, from +33 up.", "A start with parallel spins that is relaxed from this order's structure ends 47 meV per Mn or Fe atom above it. So the larger difference holds a change of structure, and isn't only a coupling of the spins."]}}